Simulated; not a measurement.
{"formula": "Li2GeO3", "space_group": "Cmc2_1", "property": "phonon spectrum", "method": {"name": "harmonic phonons by finite displacements in r²SCAN", "program": "The DFT code for the forces and phonopy 4.13 for the interpolation, with our own scripts for the force constants and sums", "known_error": "In our tests of r²SCAN on insulators without moments, the highest optical frequency at Γ, without any longitudinal shift, was typically 1.3% from the measured one (91 crystals) and the entropy at 298 K 1.2% (62), with nine in ten within about 6 and 4%, but one soft polar mode was 30% too low."}, "notes": ["The force constants are from frozen waves at 8 distinct wavevectors, on a superlattice that is at least 10 Å across.", "The LO–TO splitting is from Born charges and ε∞ found by perturbation theory with r²SCAN.", "The optical frequencies at Γ are without the shift of the longitudinal modes.", "The sums over the modes are given whether or not the crystal survives to each temperature, and leave out anharmonicity and thermal expansion.", "An instability between the calculated wavevectors could be missed, as could a weak one to a uniform strain.", "The Debye temperature is that of a Debye spectrum with the same mean frequency, and can lie far from the usual one, which rests on the sound waves.", "The dispersion's lines are in the reciprocal axes of the conventional cell, and run from Γ up to the wave that doubles the primitive cell. A point with * is interpolated, which is least sure for the lowest branches, and can make a real mode imaginary. At ζ = 0 the longitudinal modes have their shift for that direction.", "Wavevectors q are in the reciprocal axes of the conventional cell.", "The remaining notes are on the crystal's structure and ground state.", "The gap in r²SCAN is typically 20 to 30% too narrow, by our tests."], "caution": "The crystal's structure or ground state is in some doubt; see the notes after the results.", "structure": {"cell": {"a": 9.583, "b": 5.449, "c": 4.852}, "sites": [["Li", "8b", 0.1755, 0.158, 0], ["Ge", "4a", 0, 0.3209, 0.4912], ["O", "4a", 0, 0.3655, 0.8621], ["O", "8b", 0.1532, 0.1813, 0.3974]], "relaxed_in": "r²SCAN", "starting_structure": "a measured one from the Crystallography Open Database"}, "values": {"has_imaginary_modes": false, "highest_frequency_cm-1": 903, "optical_frequencies_at_gamma_cm-1": [155, 173, 242, 252, 255, 266, 287, 295, 304, 324, 346, 368, 368, 372, 392, 396, 406, 437, 453, 461, 494, 497, 503, 504, 504, 504, 562, 680, 721, 795, 809, 809, 810], "highest_longitudinal_frequency_at_gamma_cm-1": 903, "frequencies_at_zone_boundary_cm-1": {"q = (1, 0, 0)": [96, 101, 124, 131, 188, 199, 211, 228, 248, 288, 312, 316, 329, 342, 365, 371, 377, 384, 400, 422, 451, 459, 468, 475, 491, 491, 502, 509, 573, 582, 680, 725, 796, 805, 845, 876], "q = (1/2, 1/2, 0)": [97, 108, 123, 144, 182, 190, 198, 216, 274, 290, 308, 318, 325, 345, 348, 360, 366, 371, 410, 414, 449, 453, 482, 484, 490, 497, 514, 538, 540, 608, 682, 761, 798, 818, 819, 850], "q = (0, 0, 1/2)": [109, 109, 117, 117, 147, 147, 174, 174, 278, 278, 296, 296, 345, 345, 362, 362, 392, 392, 411, 411, 461, 461, 500, 500, 518, 518, 521, 521, 570, 570, 742, 742, 808, 808, 808, 808], "q = (1, 0, 1/2)": [127, 127, 144, 144, 184, 184, 196, 196, 236, 236, 252, 252, 338, 338, 358, 358, 376, 376, 428, 428, 467, 467, 490, 490, 522, 522, 541, 541, 569, 569, 715, 715, 817, 817, 834, 834], "q = (1/2, 1/2, 1/2)": [129, 129, 135, 135, 196, 196, 216, 216, 231, 231, 261, 261, 303, 303, 322, 322, 405, 405, 442, 442, 468, 468, 474, 474, 522, 522, 542, 542, 584, 584, 732, 732, 806, 806, 826, 826]}, "dispersion_cm-1": {"(ζ, 0, 0)": {"ζ = 0": [0, 0, 0, 155, 173, 242, 255, 257, 266, 287, 295, 305, 324, 346, 368, 372, 388, 392, 396, 423, 437, 453, 475, 494, 497, 503, 504, 504, 560, 562, 680, 721, 795, 809, 810, 903], "ζ = 1/2*": [55, 61, 97, 152, 186, 218, 226, 236, 265, 282, 312, 314, 327, 344, 362, 367, 377, 391, 400, 420, 448, 457, 472, 489, 494, 496, 500, 507, 568, 572, 680, 723, 795, 808, 824, 893], "ζ = 1": [96, 101, 124, 131, 188, 199, 211, 228, 248, 288, 312, 316, 329, 342, 365, 371, 377, 384, 400, 422, 451, 459, 468, 475, 491, 491, 502, 509, 573, 582, 680, 725, 796, 805, 845, 876]}, "(0, ζ, 0)": {"ζ = 0": [0, 0, 0, 155, 173, 242, 252, 255, 266, 290, 295, 304, 324, 346, 368, 372, 386, 396, 401, 406, 437, 453, 461, 494, 502, 503, 504, 504, 542, 613, 680, 779, 809, 809, 810, 832], "ζ = 1/2*": [85, 106, 126, 135, 184, 198, 200, 208, 272, 286, 316, 322, 324, 343, 355, 361, 363, 380, 394, 422, 443, 458, 469, 488, 493, 500, 511, 537, 538, 610, 682, 772, 799, 805, 831, 840], "ζ = 1": [96, 101, 124, 131, 188, 199, 211, 228, 248, 288, 312, 316, 329, 342, 365, 371, 377, 384, 400, 422, 451, 459, 468, 475, 491, 491, 502, 509, 573, 582, 680, 725, 796, 805, 845, 876]}, "(0, 0, ζ)": {"ζ = 0": [0, 0, 0, 155, 173, 242, 252, 255, 269, 287, 295, 304, 324, 368, 368, 372, 372, 392, 404, 406, 453, 461, 470, 497, 503, 503, 504, 504, 562, 575, 721, 762, 795, 809, 809, 831], "ζ = 1/4*": [61, 66, 110, 144, 163, 191, 198, 220, 249, 299, 300, 306, 326, 342, 369, 389, 393, 397, 399, 405, 458, 458, 488, 500, 504, 511, 513, 515, 565, 575, 727, 757, 798, 809, 809, 824], "ζ = 1/2": [109, 109, 117, 117, 147, 147, 174, 174, 278, 278, 296, 296, 345, 345, 362, 362, 392, 392, 411, 411, 461, 461, 500, 500, 518, 518, 521, 521, 570, 570, 742, 742, 808, 808, 808, 808]}}, "density_of_states": {"bin_width_cm-1": 50, "percent_of_modes": [0, 2, 8, 6, 7, 7, 11, 7, 7, 12, 11, 4, 1, 1, 3, 2, 9, 1]}, "mean_frequency_cm-1": 421, "mean_frequency_by_element_cm-1": {"Li": 419, "Ge": 293, "O": 465}, "debye_temperature_of_the_mean_frequency_K": 808, "widest_gap_cm-1": 67, "branch_groups": [{"branches": 30, "range_cm-1": [0, 613], "kinetic_energy_percent": {"O": 43, "Li": 40, "Ge": 17}}, {"branches": 2, "range_cm-1": [680, 780], "kinetic_energy_percent": {"O": 86, "Ge": 11}}, {"branches": 4, "range_cm-1": [795, 903], "kinetic_energy_percent": {"O": 85, "Ge": 13}}], "zero_point_energy_meV_per_atom": 78.3, "vibrational_free_energy_meV_per_atom": {"50 K": 78, "100 K": 77, "200 K": 71, "298 K": 58, "600 K": -14, "1000 K": -164}, "vibrational_entropy_J_per_K_mol_atoms": {"50 K": 0.6, "100 K": 2.9, "200 K": 9.3, "298 K": 15.5, "600 K": 29.7, "1000 K": 41.7}, "isochoric_heat_capacity_J_per_K_mol_atoms": {"50 K": 1.6, "100 K": 5.6, "200 K": 13.1, "298 K": 17.6, "600 K": 22.6, "1000 K": 24.0}, "isochoric_specific_heat_at_298_K_J_per_g_K": 0.786, "mean_on_site_force_constant_N_per_m": {"Li": 77, "Ge": 596, "O": 256}, "rms_displacement_along_one_axis_at_298_K_Å": {"Li": 0.108, "Ge": 0.071, "O": 0.088}, "rms_displacement_along_one_axis_at_0_K_Å": {"Li": 0.081, "Ge": 0.036, "O": 0.057}, "rms_displacement_by_axis_at_298_K_Å": {"Li": {"a": 0.107, "b": 0.105, "c": 0.112}, "Ge": {"a": 0.075, "b": 0.07, "c": 0.068}, "O": {"a": 0.09, "b": 0.086, "c": 0.087}}}, "ground_state": {"method": "r²SCAN", "program": "dft", "energy_above_hull_meV_per_atom": 5, "magnetic_order": "none"}, "notes_on_the_results": {"notes": ["The zone's boundary is listed only where a wave doubles the cell. The softest mode there has 68% of its kinetic energy on Ge and 28% on O, and moves the atoms mostly along b.", "The remaining notes are on the crystal's structure and ground state.", "The crystal lies 5 meV per atom above another structure of this formula, one built by analogy with a form of Li₂SnO₃, in space group C2/c."]}, "run_times": {"this_property": ["r²SCAN single point, 103 runs: from 7 s (12 atoms, 128 k-points) to 1.8 min (48 atoms, 32 k-points) on 4 vCPUs, summing to 52 min.", "r²SCAN single point, 24 runs: from 5 s to 26 s (both of those: 24 atoms, 64 k-points) on 16 vCPUs, summing to 5.3 min.", "r²SCAN DFPT permittivity and Born charges with their ground state (12 atoms, 96 k-points, further k-points of its own for the field's response): 11 s on 4 vCPUs (Intel Xeon 6975P-C).", "phonopy, phonon spectrum and thermal properties from given force constants (12 atoms): 10 s on 4 vCPUs (Intel Xeon).", "phonopy, phonon density of states from given force constants (12 atoms): 2 s on 4 vCPUs (AMD EPYC).", "phonopy, phonon dispersion from given force constants (12 atoms): 2 s on 4 vCPUs (AMD EPYC).", "Together these used 4.9 vCPU-hours."]}}